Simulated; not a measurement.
{"formula": "Fe(N2H5)2(SO4)2", "space_group": "P-1", "property": "orbital make-up of the electronic states", "method": {"name": "r²SCAN+U+rVV10 (U = 2.5 eV on Fe), with Löwdin's projections of the states", "program": "our DFT code", "known_error": "In our tests on eleven compounds of Cr to Ni, VASP's U, which acts on other orbitals than our DFT code's, gave the d states 1 to 9 points more of the valence edge, in one made the lowest empty state another band's, and moved the d states' centre up by up to 0.4 eV and the anion's p down by up to 0.6 in the five where those were compared, while another choice of orbitals often changes a share by 10 to 60% of itself."}, "notes": ["Our DFT code projects the states on free atoms' orbitals, made orthogonal by Löwdin's method, and our own script averages over energy, so counts and shares are approximate.", "A shell's centre is the mean energy of the middle 80% of its filled states, over all its element's atoms, and its marks are the means around their 10% and 90% points. Its count includes its share of the bonds, so a formally empty shell has one too.", "Energies are from the valence-band top, and states are counted down to −12 eV. A shell may have gaps between its marks, so its centre is a mean and needn't be a level. Weight in a distant band can pull a mark far out, and the centre too.", "The U lowers the filled states of the shell that it acts on and raises the empty ones, so these figures depend on its size.", "The shares of the highest filled and the lowest empty state are means over any states that are degenerate with them. Those within 0.3 eV can differ, since a flatter band nearby can outweigh that state.", "The rest of the states lies in shells that aren't named, such as most elements' outer s, or in no orbital, as between the atoms. Most metals' empty p shells aren't projected on, so their neighbours' counts and shares take in part of that weight.", "The remaining notes are on the crystal's structure and ground state.", "In our tests on oxides, the gap in r²SCAN with a U missed measured ones by 0.5 eV on average, and was about as often too wide as too narrow.", "r²SCAN+U+rVV10 can choose the wrong magnetic order, or give one to a crystal that really has none."], "caution": "Some of these results are doubtful; see the notes after them.", "values": {"filled_shells": {"Fe 3d": {"electrons_per_atom": 6.2, "centre_eV": -3.09, "lower_mark_eV": -5.7, "upper_mark_eV": -0.1}, "N 2p": {"electrons_per_atom": 3.8, "centre_eV": -7.71, "lower_mark_eV": -10.3, "upper_mark_eV": -3.4}, "H 1s": {"electrons_per_atom": 0.4, "centre_eV": -8.47, "lower_mark_eV": -10.5, "upper_mark_eV": -5.5}, "S 3p": {"electrons_per_atom": 1.2, "centre_eV": -7.52, "lower_mark_eV": -8.5, "upper_mark_eV": -5.0}, "O 2p": {"electrons_per_atom": 4.9, "centre_eV": -4.31, "lower_mark_eV": -8.4, "upper_mark_eV": -1.9}}, "shares_within_0.3_eV_of_the_valence_band_top_percent": {"Fe 3d": 93, "O 2p": 4, "N 2p": 1, "the rest": 1}, "shares_within_0.3_eV_of_the_conduction_band_bottom_percent": {"Fe 3d": 94, "O 2p": 2, "S 3p": 1, "H 1s": 1, "the rest": 2}, "shares_of_the_highest_filled_state_percent": {"Fe 3d": 93, "O 2p": 4, "N 2p": 1, "the rest": 1}, "shares_of_the_lowest_empty_state_percent": {"Fe 3d": 93, "O 2p": 2, "H 1s": 1, "S 3p": 1, "the rest": 3}}, "structure": {"cell": {"a": 5.353, "b": 5.735, "c": 7.339, "alpha": 93.1, "beta": 105.19, "gamma": 99.14}, "sites": [["Fe", "1a", 0, 0, 0], ["N", "2i", 0.0661, 0.8288, 0.2617], ["N", "2i", 0.2573, 0.6737, 0.2873], ["H", "2i", 0.1053, 0.274, 0.7304], ["H", "2i", 0.1271, 0.9434, 0.3826], ["H", "2i", 0.2064, 0.5451, 0.1752], ["H", "2i", 0.2751, 0.5969, 0.4144], ["H", "2i", 0.4351, 0.7776, 0.2903], ["S", "2i", 0.3656, 0.7455, 0.7799], ["O", "2i", 0.178, 0.7244, 0.8984], ["O", "2i", 0.3052, 0.5267, 0.6477], ["O", "2i", 0.3411, 0.9534, 0.6708], ["O", "2i", 0.3618, 0.2338, 0.095]], "relaxed_in": "r²SCAN+U+rVV10 (U = 2.5 eV on Fe)", "starting_structure": "a measured one from the Crystallography Open Database"}, "ground_state": {"method": "r²SCAN+U+rVV10", "program": "our DFT code", "energy_above_hull_meV_per_atom": 88, "magnetic_order": "antiferromagnetic"}, "notes_on_the_results": {"notes": ["What a shell has below the lowest energy that is counted, as in the 2s bands of N, O and F, is left out, so its count can be short. That limit may run through a band here, so the marks and centres of N 2p and H 1s may depend on it.", "The remaining notes are on the crystal's structure and ground state.", "One compound that might be among its lowest competing phases, Fe₇S₈ (from the Materials Project, space group P3_121, with 45 atoms in its primitive cell), went uncalculated, so the energy above the hull may be too low.", "The electrons with a U may settle in several states, and this is the lowest that a search found in this cell."]}, "run_times": {"this_property": ["Our DFT code, r²SCAN+U+rVV10 single point with density of states (50 atoms, 60 k-points, 480-point k-mesh for the density of states, spin-polarised): 1.9 min on 16 vCPUs (AMD EPYC)."]}}